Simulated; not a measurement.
{"formula": "YbThSi2O7", "space_group": "C2", "property": "spin–orbit splittings at the band edges", "method": {"name": "r²SCAN with spin–orbit coupling", "program": "dft", "known_error": "In our tests on 11 semiconductors with no atom heavier than tellurium, r²SCAN's split-off energies were typically 5% under the measured ones (in Carrier and Wei, arXiv:cond-mat/0403409), while its gaps are usually too narrow, and its spin splittings have had only one test against measurement (Sakano et al., arXiv:1205.3005)."}, "notes": ["The bands, and so the gap, were made self-consistent with spin–orbit coupling, with no atom moved.", "The remaining notes are on the crystal's structure and ground state.", "r²SCAN binds trivalent Yb too weakly, by about 0.6 eV for each Yb atom beyond its usual error, and divalent YbCl₂ by 0.4, in our tests against measurement.", "r²SCAN puts ytterbium's filled 4f states too high, so the real gap may be much wider than r²SCAN's.", "With spin–orbit coupling a gap in r²SCAN is usually too narrow, so it needn't be nearer the real one than the gap without."], "values": {"r²SCAN_gap_without_the_coupling_eV": 0.18, "r²SCAN_gap_with_the_coupling_eV": 0.0}, "structure": {"cell": {"a": 7.041, "b": 9.212, "c": 4.797, "beta": 101.31}, "sites": [["Yb", "2a", 0, 0, 0], ["Th", "2a", 0, 0.6099, 0], ["Si", "4c", 0.2146, 0.3031, 0.4162], ["O", "2b", 0, 0.3063, 0.5], ["O", "4c", 0.1275, 0.8014, 0.2875], ["O", "4c", 0.2325, 0.4482, 0.2281], ["O", "4c", 0.2381, 0.1578, 0.2312]], "relaxed_in": "r²SCAN", "starting_structure": "a calculated one from the Alexandria database"}, "ground_state": {"method": "r²SCAN", "program": "dft", "energy_above_hull_meV_per_atom": 49, "magnetic_order": "none"}, "notes_on_the_results": {"notes": ["With the coupling any gap is under 0.05 eV in this functional, so there are no band edges to tell of.", "The remaining notes are on the crystal's structure and ground state.", "Spin–orbit coupling takes the ground state's density of states at the Fermi level from 0.00 to 1.24 per eV per atom."]}, "run_times": {"this_property": ["r²SCAN+SOC single point with band energies (11 atoms, 96 k-points, with a search for the band edges over many further k-points): 49 s on 16 vCPUs (Intel Xeon)."]}}